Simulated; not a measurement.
{"series": "Ge on In's site in different crystals, at a charge of +1, as a scatterer of heat", "what_changes": "the host, in order of its own conductivity", "about": "These values are gathered from the members' own records, and the series may have further members that aren't given here. A pair of members is compared in the methods that have both. The methods disagree on it if two put it in opposite orders, each by more than any stated margin, and it's otherwise too close to tell if one is within that margin. Signs are counted likewise. A percentage is null where the mean size is within the margin. Agreement between methods doesn't show that they're right.", "quantities": [{"quantity": "the thermal resistivity that 1e20 defects per cm³ add at 300 K, in m K/kW", "methods_and_checks": ["Each value is from VASP's force constants in that method, our T-matrix for one defect, and phono3py's Boltzmann equation, with our own sum over the three lowest branches. HSE06 and PBEsol take part of their force constants from r²SCAN, so the three aren't independent. Scattering by free carriers is left out, and for dopants that give them the measured added resistivity is typically four times r²SCAN's. For other impurities r²SCAN's is typically off by a factor of 1.6, either way. Both missed our pass mark of 1.5. Defects nearly always lower the conductivity, so the tally of signs says little here."], "members": [{"member": "In2O3", "note": "It's at 8a (0, 0, 0).", "r²SCAN": 3.83, "HSE06": 3.49, "PBEsol": 3.87}, {"member": "ordered InGaZnO4", "r²SCAN": 3.23, "HSE06": 3.06, "PBEsol": 3.35}, {"member": "InAs", "r²SCAN": 10.3, "HSE06": 8.75, "PBEsol": 11.9}, {"member": "InP", "r²SCAN": 11.5, "HSE06": 10.2, "PBEsol": 12.1}, {"member": "InN", "r²SCAN": 6.49, "HSE06": 5.9, "PBEsol": 6.43}], "agreement": {"all methods": {"on_each_member's_sign": {"agree": 5, "disagree": 0}, "on_each_pair's_order": {"agree": 10, "disagree": 0}}, "HSE06 against r²SCAN": {"on_each_member's_sign": {"agree": 5, "disagree": 0}, "on_each_pair's_order": {"agree": 10, "disagree": 0}, "mean_difference": -0.79, "mean_absolute_difference_as_percent_of_the_mean_size": 11.2, "mean_absolute_difference_in_changes_between_members_as_percent_of_their_mean_size": 16.2}, "PBEsol against r²SCAN": {"on_each_member's_sign": {"agree": 5, "disagree": 0}, "on_each_pair's_order": {"agree": 10, "disagree": 0}, "mean_difference": 0.46, "mean_absolute_difference_as_percent_of_the_mean_size": 6.8, "mean_absolute_difference_in_changes_between_members_as_percent_of_their_mean_size": 16.9}}}, {"quantity": "the fall in the conductivity, as a mean over directions, at 300 K with 1e20 defects per cm³, in per cent", "methods_and_checks": ["Each value is from VASP's force constants in that method, our T-matrix for one defect, and phono3py's Boltzmann equation, with our own sum over the three lowest branches. HSE06 and PBEsol take part of their force constants from r²SCAN, so the three aren't independent. Scattering by free carriers is left out, and for dopants that give them the measured added resistivity is typically four times r²SCAN's. For other impurities r²SCAN's is typically off by a factor of 1.6, either way. Both missed our pass mark of 1.5. Defects nearly always lower the conductivity, so the tally of signs says little here."], "members": [{"member": "In2O3", "note": "It's at 8a (0, 0, 0).", "r²SCAN": 4.7, "HSE06": 4.1, "PBEsol": 4.5}, {"member": "ordered InGaZnO4", "r²SCAN": 7.4, "HSE06": 7.2, "PBEsol": 7.2}, {"member": "InAs", "r²SCAN": 20.8, "HSE06": 19.9, "PBEsol": 20.5}, {"member": "InP", "r²SCAN": 42.2, "HSE06": 41.7, "PBEsol": 38.8}, {"member": "InN", "r²SCAN": 42.5, "HSE06": 43.0, "PBEsol": 41.1}], "agreement": {"margin": 1.0, "all methods": {"on_each_member's_sign": {"agree": 5, "disagree": 0}, "on_each_pair's_order": {"agree": 9, "disagree": 0, "too_close_to_tell": 1}}, "HSE06 against r²SCAN": {"on_each_member's_sign": {"agree": 5, "disagree": 0}, "on_each_pair's_order": {"agree": 9, "disagree": 0, "too_close_to_tell": 1}, "mean_difference": -0.34, "mean_absolute_difference_as_percent_of_the_mean_size": 2.3, "mean_absolute_difference_in_changes_between_members_as_percent_of_their_mean_size": 2.9}, "PBEsol against r²SCAN": {"on_each_member's_sign": {"agree": 5, "disagree": 0}, "on_each_pair's_order": {"agree": 9, "disagree": 0, "too_close_to_tell": 1}, "mean_difference": -1.1, "mean_absolute_difference_as_percent_of_the_mean_size": 4.7, "mean_absolute_difference_in_changes_between_members_as_percent_of_their_mean_size": 6.9}}}, {"quantity": "the guest's mean stiffness against being moved alone, as a change in per cent from that of the atom that it replaces", "methods_and_checks": ["Each value is from VASP's force constants in that method, our T-matrix for one defect, and phono3py's Boltzmann equation, with our own sum over the three lowest branches. HSE06 and PBEsol take part of their force constants from r²SCAN, so the three aren't independent. Scattering by free carriers is left out, and for dopants that give them the measured added resistivity is typically four times r²SCAN's. For other impurities r²SCAN's is typically off by a factor of 1.6, either way. Both missed our pass mark of 1.5."], "members": [{"member": "In2O3", "note": "It's at 8a (0, 0, 0).", "r²SCAN": 26.0, "HSE06": 27.0, "PBEsol": 24.0}, {"member": "ordered InGaZnO4", "r²SCAN": 28.0, "HSE06": 29.0, "PBEsol": 27.0}, {"member": "InAs", "r²SCAN": 18.0, "HSE06": 23.0, "PBEsol": 19.0}, {"member": "InP", "r²SCAN": 22.0, "HSE06": 25.0, "PBEsol": 21.0}, {"member": "InN", "r²SCAN": 53.0, "HSE06": 52.0, "PBEsol": 50.0}], "agreement": {"margin": 2.0, "all methods": {"on_each_member's_sign": {"agree": 5, "disagree": 0}, "on_each_pair's_order": {"agree": 7, "disagree": 0, "too_close_to_tell": 3}}, "HSE06 against r²SCAN": {"on_each_member's_sign": {"agree": 5, "disagree": 0}, "on_each_pair's_order": {"agree": 7, "disagree": 0, "too_close_to_tell": 3}, "mean_difference": 1.8, "mean_absolute_difference_as_percent_of_the_mean_size": 7.5, "mean_absolute_difference_in_changes_between_members_as_percent_of_their_mean_size": 18.4}, "PBEsol against r²SCAN": {"on_each_member's_sign": {"agree": 5, "disagree": 0}, "on_each_pair's_order": {"agree": 8, "disagree": 0, "too_close_to_tell": 2}, "mean_difference": -1.2, "mean_absolute_difference_as_percent_of_the_mean_size": 5.4, "mean_absolute_difference_in_changes_between_members_as_percent_of_their_mean_size": 11.8}}}]}